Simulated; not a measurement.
{"material": "amorphous Ti₀.₇Zr₀.₃O₂ on InSb", "family": "amorphous insulators on silicon, germanium and other cubic channels", "design": {"channel": "InSb", "host": "Ti", "guest": "Zr", "share": 0.3, "nitrogen": 0}, "what": "one periodic stack of amorphous Ti₀.₇Zr₀.₃O₂ and InSb(001), with two interfaces", "formula": "In48Ti42Zr18O132Sb40", "method": "A stack is periodic, with two abrupt interfaces on InSb(001), and has no native oxide, interlayer, hydrogen or fixed charge. Both of the channel's faces end in In. The insulator has just enough extra anions to take the electrons of the faces' cut bonds. The insulator was melted and quenched between the faces by the learned potential PET-MAD, with every mass set to 25 u, under restraints that keep the channel whole, its back bonds free of anions, the anions apart and the film unpolarised. Then r²SCAN relaxed it for up to about eight steps at one k-point, with the channel's inner planes held, and lined up the two sides by the potentials at their atoms. The insulator's edges are medians over 6 cells of the glass alone, which PET-MAD quenched and r²SCAN relaxed. They are from PBE0 with 1/ε∞ of exact exchange, in one snapshot of PET-MAD's zero-point and 300 K vibrations. The channel's edges are HSE06's at r²SCAN's lattice, with the valence edge raised as spin–orbit coupling raises r²SCAN's. The code is our DFT code, but for the channel's lattice and spin–orbit shift and the glass's ε∞, which are VASP's.", "check_against_measurements": {"summary": "This method failed its check, against internal photoemission from one group on 12 channels and photoemission from seven groups on silicon. Between channels, a change in the insulator's conduction edge over the channel's valence edge was 0.68 eV off (root mean square), where 0.5 was allowed and predicting no change gives 0.70. A change of insulator was 0.69 eV off for electrons, against 0.64, and 0.87 for holes, against 0.92. Without silica, both were about twice as far off as predicting no change. Against internal photoemission, the conduction edges of insulators other than silica lay 0.5 eV too low on silicon, on average, and 0.5 eV too high on germanium. Barriers for holes were 0.7 eV too high on average, and Al₂O₃'s and HfO₂'s on silicon 0.9 to 2.3 eV too high. Nine of the alloy channels weren't compared, SiGe among them. The channel's gap, which the barrier for electrons subtracts, is unchecked, as are the density, the permittivity and the bonds.", "properties": {}}, "caveats": ["The potential feels no long-range field, and it sets where the ions near the interface end up, and so the interface's dipole. Melting eight pairs again in r²SCAN moved their mean barriers by up to 0.7 eV, and the standard errors leave that out.", "A stack has a gap if r²SCAN gives it over 0.3 eV at its one k-point. The others are averaged in, and the mean is unsound if they are the majority.", "By our own rule, a cell is partly crystallised if its cations' strongest Bragg peak is over half a perfect crystal's. Glassy ones have 0.15 to 0.4 of it, and some lie between.", "The hybrid's gaps of these glasses can miss those of real films by about 2 eV either way. Silica's is 9.9 eV against a measured 8.9 (Afanas'ev and Stesmans, 2000)."], "caution": "Some of these results are doubtful; see the notes after them.", "this_stack": {"electron_barrier_ev": 1.772, "hole_barrier_ev": 2.823, "r2scan_gap_at_one_k_point_ev": 0.86}, "mean_of_all_stacks": {"electron_barrier_ev": 1.8, "hole_barrier_ev": 2.793, "percent_with_a_gap": 100.0}, "partly_crystallised": false, "strongest_bragg_peak_of_the_cations": 0.14, "mean_atom_of_the_channel_faces": {"bonds_to_insulator_anions": 2.375, "bonds_to_insulator_cations": 0.312, "bonds_along_the_face": 0.0, "share_with_under_four_bonds": 0.0}, "largest_force_left_ev_angstrom": 0.259, "quench_ps": 13.8, "structure_from_learned_potential": {"lattice_angstrom": [[13.113, 0.0, 0.0], [0.0, 13.113, 0.0], [0.0, 0.0, 33.133]], "sites_fractional": [["In", 0.9888, 0.9983, 0.5037], ["In", 0.256, 0.2662, 0.4972], ["In", 0.9338, 0.4504, 0.5015], ["In", 0.271, 0.7629, 0.488], ["In", 0.4759, 1.0, 0.4965], ["In", 0.7057, 0.2134, 0.5038], ["In", 0.5311, 0.5405, 0.4883], ["In", 0.7199, 0.7598, 0.4965], ["Sb", 0.1075, 0.3753, 0.4506], ["Sb", 0.3696, 0.1344, 0.4448], ["Sb", 0.1203, 0.8802, 0.4488], ["Sb", 0.3744, 0.622, 0.4396], ["Sb", 0.6313, 0.3725, 0.4497], ["Sb", 0.8613, 0.1177, 0.4483], ["Sb", 0.6079, 0.8828, 0.4432], ["Sb", 0.8681, 0.6278, 0.4533], ["In", 0.9943, 0.2411, 0.3989], ["In", 0.248, 0.0016, 0.3969], ["In", 0.996, 0.7473, 0.3991], ["In", 0.239, 0.4898, 0.3971], ["In", 0.5023, 0.2544, 0.3969], ["In", 0.7473, 0.996, 0.396], ["In", 0.4996, 0.7498, 0.3939], ["In", 0.7542, 0.5033, 0.398], ["Sb", 0.125, 0.125, 0.3463], ["Sb", 0.375, 0.375, 0.3463], ["Sb", 0.125, 0.625, 0.3463], ["Sb", 0.375, 0.875, 0.3463], ["Sb", 0.625, 0.125, 0.3463], ["Sb", 0.875, 0.375, 0.3463], ["Sb", 0.625, 0.625, 0.3463], ["Sb", 0.875, 0.875, 0.3463], ["In", 0.0, 0.0, 0.2968], ["In", 0.25, 0.25, 0.2968], ["In", 0.0, 0.5, 0.2968], ["In", 0.25, 0.75, 0.2968], ["In", 0.5, 0.0, 0.2968], ["In", 0.75, 0.25, 0.2968], ["In", 0.5, 0.5, 0.2968], ["In", 0.75, 0.75, 0.2968], ["Sb", 0.125, 0.375, 0.2474], ["Sb", 0.375, 0.125, 0.2474], ["Sb", 0.125, 0.875, 0.2474], ["Sb", 0.375, 0.625, 0.2474], ["Sb", 0.625, 0.375, 0.2474], ["Sb", 0.875, 0.125, 0.2474], ["Sb", 0.625, 0.875, 0.2474], ["Sb", 0.875, 0.625, 0.2474], ["In", 0.0, 0.25, 0.1979], ["In", 0.25, 0.0, 0.1979], ["In", 0.0, 0.75, 0.1979], ["In", 0.25, 0.5, 0.1979], ["In", 0.5, 0.25, 0.1979], ["In", 0.75, 0.0, 0.1979], ["In", 0.5, 0.75, 0.1979], ["In", 0.75, 0.5, 0.1979], ["Sb", 0.125, 0.125, 0.1484], ["Sb", 0.375, 0.375, 0.1484], ["Sb", 0.125, 0.625, 0.1484], ["Sb", 0.375, 0.875, 0.1484], ["Sb", 0.625, 0.125, 0.1484], ["Sb", 0.875, 0.375, 0.1484], ["Sb", 0.625, 0.625, 0.1484], ["Sb", 0.875, 0.875, 0.1484], ["In", 0.0095, 0.9914, 0.0986], ["In", 0.2572, 0.2396, 0.1009], ["In", 0.0128, 0.4879, 0.102], ["In", 0.2429, 0.7579, 0.0957], ["In", 0.5113, 0.9851, 0.0972], ["In", 0.7478, 0.2518, 0.0995], ["In", 0.5046, 0.4981, 0.1001], ["In", 0.7488, 0.7513, 0.0982], ["Sb", 0.1266, 0.3557, 0.0534], ["Sb", 0.3782, 0.1137, 0.0516], ["Sb", 0.1288, 0.8872, 0.0392], ["Sb", 0.3791, 0.622, 0.0522], ["Sb", 0.6304, 0.38, 0.0478], ["Sb", 0.8856, 0.1304, 0.0571], ["Sb", 0.6396, 0.8755, 0.041], ["Sb", 0.893, 0.6249, 0.0585], ["In", 0.0026, 0.2433, 0.9971], ["In", 0.2435, 0.0487, 0.9898], ["In", 0.9807, 0.7568, 0.0011], ["In", 0.2832, 0.4567, 0.0131], ["In", 0.5052, 0.2393, 0.0065], ["In", 0.7659, 0.0368, 0.9979], ["In", 0.5274, 0.7152, 0.0011], ["In", 0.794, 0.4849, 0.0089], ["Zr", 0.3887, 0.3196, 0.9232], ["O", 0.8712, 0.3489, 0.6807], ["O", 0.0838, 0.8987, 0.8228], ["O", 0.2295, 0.8377, 0.5806], ["O", 0.4687, 0.4692, 0.7085], ["Zr", 0.6762, 0.3281, 0.7861], ["Ti", 0.2553, 0.6947, 0.5856], ["O", 0.2245, 0.1741, 0.62], ["O", 0.942, 0.8531, 0.8876], ["O", 0.8431, 0.7163, 0.5837], ["Ti", 0.9004, 0.2069, 0.5603], ["O", 0.4212, 0.8686, 0.7756], ["O", 0.039, 0.4342, 0.7364], ["O", 0.5548, 0.0708, 0.8902], ["O", 0.9582, 0.8593, 0.629], ["Ti", 0.9045, 0.4216, 0.7277], ["O", 0.7624, 0.8771, 0.5389], ["O", 0.1602, 0.4959, 0.9753], ["Zr", 0.4257, 0.7056, 0.6714], ["O", 0.023, 0.2673, 0.5936], ["O", 0.0201, 0.2675, 0.9285], ["Ti", 0.1508, 0.4869, 0.9236], ["O", 0.2927, 0.6604, 0.6488], ["Zr", 0.5439, 0.6522, 0.5783], ["O", 0.5843, 0.7125, 0.824], ["O", 0.6499, 0.3405, 0.7262], ["O", 0.4749, 0.2578, 0.6857], ["O", 0.26, 0.283, 0.8191], ["Zr", 0.5496, 0.5668, 0.9172], ["O", 0.828, 0.3233, 0.5966], ["O", 0.4909, 0.2068, 0.9443], ["O", 0.2957, 0.8061, 0.7018], ["O", 0.9301, 0.5132, 0.8149], ["Ti", 0.1585, 0.7344, 0.6711], ["Ti", 0.8806, 0.4573, 0.9271], ["O", 0.9399, 0.7551, 0.8051], ["O", 0.2424, 0.5803, 0.9078], ["O", 0.6466, 0.1489, 0.9901], ["O", 0.8127, 0.7088, 0.665], ["O", 0.488, 0.4312, 0.9154], ["Ti", 0.0284, 0.9506, 0.8678], ["O", 0.8959, 0.3858, 0.9737], ["O", 0.2965, 0.1805, 0.9295], ["O", 0.0595, 0.6294, 0.7743], ["Zr", 0.9942, 0.6894, 0.8948], ["Ti", 0.7263, 0.7213, 0.8549], ["O", 0.3399, 0.0029, 0.6194], ["Ti", 0.7649, 0.7026, 0.9418], ["O", 0.0731, 0.4593, 0.6425], ["Ti", 0.7632, 0.048, 0.6417], ["O", 0.5503, 0.2545, 0.8068], ["Ti", 0.6096, 0.1423, 0.8407], ["O", 0.6414, 0.6418, 0.9636], ["Zr", 0.2838, 0.9546, 0.6741], ["Ti", 0.4071, 0.5242, 0.7584], ["O", 0.5985, 0.7476, 0.6932], ["O", 0.0137, 0.4762, 0.5534], ["Ti", 0.8451, 0.1172, 0.8146], ["O", 0.1588, 0.8717, 0.6534], ["O", 0.8198, 0.7556, 0.7411], ["O", 0.6165, 0.2571, 0.884], ["Zr", 0.211, 0.5126, 0.6478], ["O", 0.651, 0.6009, 0.8766], ["O", 0.2203, 0.3576, 0.9153], ["Ti", 0.3344, 0.6857, 0.9148], ["O", 0.8306, 0.7789, 0.9765], ["O", 0.8951, 0.2949, 0.5199], ["O", 0.9309, 0.052, 0.891], ["Ti", 0.135, 0.2289, 0.8207], ["O", 0.2071, 0.7811, 0.7757], ["Ti", 0.092, 0.8873, 0.6017], ["Ti", 0.6267, 0.567, 0.8107], ["O", 0.7278, 0.4302, 0.9196], ["O", 0.8588, 0.5533, 0.7353], ["O", 0.2833, 0.5163, 0.5936], ["O", 0.785, 0.2267, 0.9129], ["O", 0.409, 0.2282, 0.8654], ["O", 0.2675, 0.5115, 0.7642], ["O", 0.3775, 0.8617, 0.5127], ["O", 0.1352, 0.1651, 0.8718], ["Zr", 0.7163, 0.6563, 0.7137], ["O", 0.7245, 0.1577, 0.6825], ["Ti", 0.3705, 0.3326, 0.709], ["O", 0.1329, 0.1531, 0.9714], ["Zr", 0.671, 0.9999, 0.5634], ["O", 0.0405, 0.7152, 0.9474], ["O", 0.6575, 0.1367, 0.6066], ["O", 0.5818, 0.9579, 0.7146], ["O", 0.6469, 0.529, 0.5937], ["O", 0.3701, 0.0402, 0.5455], ["O", 0.3331, 0.9857, 0.9421], ["Ti", 0.7249, 0.0394, 0.732], ["Ti", 0.577, 0.2531, 0.5994], ["Zr", 0.4001, 0.0916, 0.897], ["O", 0.8742, 0.3776, 0.8737], ["O", 0.9022, 0.1301, 0.9679], ["O", 0.5392, 0.9201, 0.5604], ["Ti", 0.2493, 0.1162, 0.74], ["O", 0.036, 0.7499, 0.6961], ["O", 0.6507, 0.3177, 0.6459], ["O", 0.9926, 0.8802, 0.5521], ["Zr", 0.5627, 0.4658, 0.6585], ["O", 0.7398, 0.2319, 0.8246], ["O", 0.2734, 0.237, 0.7178], ["Ti", 0.8591, 0.8708, 0.7815], ["Ti", 0.9008, 0.6208, 0.7851], ["O", 0.4526, 0.857, 0.6554], ["O", 0.4439, 0.6223, 0.8764], ["O", 0.3659, 0.0232, 0.7194], ["O", 0.8485, 0.3574, 0.7726], ["O", 0.737, 0.939, 0.7662], ["Ti", 0.7266, 0.3437, 0.8789], ["O", 0.3462, 0.3502, 0.5369], ["O", 0.1511, 0.1395, 0.7798], ["O", 0.8979, 0.9824, 0.8216], ["Zr", 0.3883, 0.8957, 0.5724], ["Ti", 0.394, 0.2541, 0.8063], ["Ti", 0.5851, 0.8787, 0.67], ["Zr", 0.9085, 0.8248, 0.6905], ["O", 0.6504, 0.724, 0.6092], ["O", 0.7635, 0.8438, 0.8345], ["O", 0.7943, 0.9683, 0.6868], ["O", 0.0107, 0.5198, 0.9096], ["O", 0.644, 0.3154, 0.5577], ["O", 0.7789, 0.4726, 0.5262], ["O", 0.8362, 0.5709, 0.9556], ["O", 0.0063, 0.1167, 0.5455], ["Ti", 0.9345, 0.3675, 0.8222], ["O", 0.3678, 0.6711, 0.7992], ["O", 0.1388, 0.9371, 0.9014], ["O", 0.165, 0.5976, 0.7], ["O", 0.9401, 0.9079, 0.7416], ["Ti", 0.2732, 0.901, 0.9028], ["Zr", 0.6479, 0.149, 0.9292], ["O", 0.4053, 0.7344, 0.5859], ["O", 0.6069, 0.0869, 0.5185], ["Ti", 0.1172, 0.1615, 0.5855], ["O", 0.1295, 0.6889, 0.6195], ["O", 0.7384, 0.0145, 0.9347], ["Ti", 0.7969, 0.2652, 0.6483], ["O", 0.3586, 0.7925, 0.8737], ["O", 0.2316, 0.6658, 0.5356], ["O", 0.8102, 0.1234, 0.7615], ["O", 0.4665, 0.5305, 0.5468], ["Ti", 0.1611, 0.2225, 0.9202], ["Ti", 0.3341, 0.7707, 0.7573], ["O", 0.7912, 0.1259, 0.5464], ["O", 0.3765, 0.3519, 0.9833], ["O", 0.2913, 0.4117, 0.6762], ["O", 0.5462, 0.046, 0.8128], ["O", 0.4966, 0.5176, 0.801], ["O", 0.8373, 0.5133, 0.6074], ["Ti", 0.3325, 0.1268, 0.5869], ["O", 0.4516, 0.1936, 0.5933], ["O", 0.6879, 0.5495, 0.671], ["O", 0.1059, 0.0169, 0.5998], ["Ti", 0.8733, 0.8511, 0.5792], ["O", 0.6006, 0.1318, 0.741], ["O", 0.6425, 0.9577, 0.6311], ["O", 0.3301, 0.9904, 0.8652], ["Ti", 0.1353, 0.5362, 0.7475], ["O", 0.1076, 0.7073, 0.8546], ["O", 0.2166, 0.1722, 0.5464], ["O", 0.1839, 0.0429, 0.7017], ["O", 0.2688, 0.7854, 0.9395], ["O", 0.8635, 0.1525, 0.6307], ["O", 0.409, 0.6559, 0.7283], ["Ti", 0.3889, 0.4371, 0.5732], ["O", 0.713, 0.8055, 0.9064], ["O", 0.9434, 0.2098, 0.826], ["O", 0.3767, 0.1346, 0.7802], ["Ti", 0.9141, 0.1737, 0.9179], ["Ti", 0.7644, 0.6394, 0.6187], ["O", 0.8404, 0.6718, 0.8906], ["O", 0.7341, 0.0646, 0.8528], ["O", 0.4418, 0.656, 0.9513], ["Ti", 0.4455, 0.7203, 0.8374], ["Zr", 0.7987, 0.9402, 0.8822], ["O", 0.4915, 0.5942, 0.6379], ["O", 0.6043, 0.6648, 0.5209], ["O", 0.7724, 0.6378, 0.8133], ["Ti", 0.0898, 0.7644, 0.8061], ["O", 0.4855, 0.3874, 0.6114], ["O", 0.8129, 0.9745, 0.5993], ["Zr", 0.4812, 0.01, 0.7598], ["O", 0.6533, 0.5685, 0.758], ["O", 0.3995, 0.3576, 0.7645], ["Ti", 0.6053, 0.2295, 0.7009], ["Ti", 0.7378, 0.4339, 0.5727], ["O", 0.0685, 0.3579, 0.8211], ["Zr", 0.9709, 0.4213, 0.6029], ["O", 0.6815, 0.433, 0.8299]]}, "structure_after_r2scan": {"lattice_angstrom": [[13.113, 0.0, 0.0], [0.0, 13.113, 0.0], [0.0, 0.0, 33.133]], "sites_fractional": [["In", 0.9896, 0.9975, 0.5018], ["In", 0.2492, 0.2596, 0.4956], ["In", 0.927, 0.4433, 0.4988], ["In", 0.2719, 0.765, 0.4856], ["In", 0.4695, 0.9928, 0.4978], ["In", 0.7033, 0.209, 0.5015], ["In", 0.5293, 0.5352, 0.4845], ["In", 0.7176, 0.7548, 0.4946], ["Sb", 0.1029, 0.3714, 0.45], ["Sb", 0.3705, 0.1326, 0.4455], ["Sb", 0.1204, 0.8823, 0.4478], ["Sb", 0.3708, 0.6192, 0.4383], ["Sb", 0.6313, 0.3699, 0.448], ["Sb", 0.8578, 0.1138, 0.4474], ["Sb", 0.604, 0.8802, 0.443], ["Sb", 0.8681, 0.6267, 0.4532], ["In", 0.9917, 0.2382, 0.3982], ["In", 0.2488, 0.0027, 0.3966], ["In", 0.9957, 0.7469, 0.3991], ["In", 0.2354, 0.4862, 0.3966], ["In", 0.501, 0.2532, 0.3965], ["In", 0.7436, 0.9915, 0.3954], ["In", 0.4973, 0.747, 0.3933], ["In", 0.754, 0.5039, 0.3977], ["Sb", 0.125, 0.125, 0.3463], ["Sb", 0.375, 0.375, 0.3463], ["Sb", 0.125, 0.625, 0.3463], ["Sb", 0.375, 0.875, 0.3463], ["Sb", 0.625, 0.125, 0.3463], ["Sb", 0.875, 0.375, 0.3463], ["Sb", 0.625, 0.625, 0.3463], ["Sb", 0.875, 0.875, 0.3463], ["In", 0.0, 0.0, 0.2968], ["In", 0.25, 0.25, 0.2968], ["In", 0.0, 0.5, 0.2968], ["In", 0.25, 0.75, 0.2968], ["In", 0.5, 0.0, 0.2968], ["In", 0.75, 0.25, 0.2968], ["In", 0.5, 0.5, 0.2968], ["In", 0.75, 0.75, 0.2968], ["Sb", 0.125, 0.375, 0.2474], ["Sb", 0.375, 0.125, 0.2474], ["Sb", 0.125, 0.875, 0.2474], ["Sb", 0.375, 0.625, 0.2474], ["Sb", 0.625, 0.375, 0.2474], ["Sb", 0.875, 0.125, 0.2474], ["Sb", 0.625, 0.875, 0.2474], ["Sb", 0.875, 0.625, 0.2474], ["In", 0.0, 0.25, 0.1979], ["In", 0.25, 0.0, 0.1979], ["In", 0.0, 0.75, 0.1979], ["In", 0.25, 0.5, 0.1979], ["In", 0.5, 0.25, 0.1979], ["In", 0.75, 0.0, 0.1979], ["In", 0.5, 0.75, 0.1979], ["In", 0.75, 0.5, 0.1979], ["Sb", 0.125, 0.125, 0.1484], ["Sb", 0.375, 0.375, 0.1484], ["Sb", 0.125, 0.625, 0.1484], ["Sb", 0.375, 0.875, 0.1484], ["Sb", 0.625, 0.125, 0.1484], ["Sb", 0.875, 0.375, 0.1484], ["Sb", 0.625, 0.625, 0.1484], ["Sb", 0.875, 0.875, 0.1484], ["In", 0.0034, 0.9976, 0.0965], ["In", 0.2541, 0.2453, 0.0998], ["In", 0.0048, 0.4946, 0.1013], ["In", 0.2429, 0.7637, 0.0961], ["In", 0.5025, 0.9939, 0.0978], ["In", 0.7513, 0.2498, 0.0977], ["In", 0.5025, 0.4986, 0.0995], ["In", 0.7512, 0.7511, 0.0985], ["Sb", 0.1128, 0.3566, 0.0533], ["Sb", 0.3804, 0.1249, 0.0488], ["Sb", 0.1264, 0.8923, 0.0369], ["Sb", 0.3853, 0.6369, 0.0541], ["Sb", 0.6328, 0.3819, 0.0457], ["Sb", 0.8844, 0.1324, 0.048], ["Sb", 0.6375, 0.881, 0.0441], ["Sb", 0.8919, 0.6305, 0.0536], ["In", 0.9925, 0.2616, 0.9898], ["In", 0.2298, 0.0624, 0.991], ["In", 0.9975, 0.7467, 0.9944], ["In", 0.255, 0.4908, 0.023], ["In", 0.5324, 0.2259, 0.003], ["In", 0.759, 0.0181, 0.9957], ["In", 0.5339, 0.7278, 0.0021], ["In", 0.7872, 0.4938, 0.0039], ["Zr", 0.3742, 0.3682, 0.9379], ["O", 0.8706, 0.3526, 0.6752], ["O", 0.0765, 0.9044, 0.8116], ["O", 0.2227, 0.8317, 0.5795], ["O", 0.4646, 0.4681, 0.7017], ["Zr", 0.6816, 0.3394, 0.7813], ["Ti", 0.2473, 0.6844, 0.5794], ["O", 0.219, 0.1702, 0.6198], ["O", 0.9445, 0.8585, 0.8821], ["O", 0.8413, 0.7149, 0.5822], ["Ti", 0.8944, 0.2016, 0.559], ["O", 0.4251, 0.8662, 0.782], ["O", 0.0356, 0.4338, 0.7313], ["O", 0.5541, 0.0897, 0.893], ["O", 0.9579, 0.8562, 0.6266], ["Ti", 0.9015, 0.424, 0.7229], ["O", 0.7611, 0.873, 0.5369], ["O", 0.1438, 0.5576, 0.985], ["Zr", 0.4183, 0.6994, 0.6704], ["O", 0.0182, 0.266, 0.5913], ["O", 0.0173, 0.3187, 0.925], ["Ti", 0.1472, 0.5446, 0.9328], ["O", 0.2823, 0.6639, 0.6472], ["Zr", 0.5349, 0.6467, 0.574], ["O", 0.5775, 0.7108, 0.8162], ["O", 0.6485, 0.3358, 0.7215], ["O", 0.4729, 0.2479, 0.681], ["O", 0.2726, 0.2921, 0.8225], ["Zr", 0.5407, 0.6006, 0.9158], ["O", 0.8228, 0.3231, 0.5932], ["O", 0.4602, 0.24, 0.9477], ["O", 0.3317, 0.8194, 0.7011], ["O", 0.9301, 0.5161, 0.8049], ["Ti", 0.1351, 0.7192, 0.6642], ["Ti", 0.898, 0.4549, 0.9249], ["O", 0.9334, 0.7568, 0.8016], ["O", 0.25, 0.6234, 0.9132], ["O", 0.6553, 0.1415, 0.9772], ["O", 0.7975, 0.7136, 0.6623], ["O", 0.4775, 0.4685, 0.9196], ["Ti", 0.0251, 0.9571, 0.8578], ["O", 0.8951, 0.3937, 0.9759], ["O", 0.295, 0.2479, 0.9076], ["O", 0.0519, 0.6372, 0.7668], ["Zr", 0.995, 0.6983, 0.8868], ["Ti", 0.7262, 0.7147, 0.8523], ["O", 0.3376, 0.9978, 0.6218], ["Ti", 0.7747, 0.7022, 0.9393], ["O", 0.0719, 0.4543, 0.6387], ["Ti", 0.7599, 0.0461, 0.6386], ["O", 0.548, 0.2709, 0.7949], ["Ti", 0.5853, 0.1654, 0.8375], ["O", 0.647, 0.6521, 0.9624], ["Zr", 0.2729, 0.9534, 0.675], ["Ti", 0.4004, 0.5118, 0.7526], ["O", 0.5852, 0.7382, 0.6905], ["O", 0.0059, 0.4705, 0.5509], ["Ti", 0.8379, 0.1214, 0.8191], ["O", 0.1588, 0.8566, 0.6537], ["O", 0.8104, 0.7479, 0.7393], ["O", 0.6297, 0.267, 0.8848], ["Zr", 0.2076, 0.5091, 0.6437], ["O", 0.6442, 0.6037, 0.8721], ["O", 0.2092, 0.4117, 0.9287], ["Ti", 0.3389, 0.7316, 0.914], ["O", 0.8476, 0.7822, 0.9697], ["O", 0.8865, 0.288, 0.5173], ["O", 0.9365, 0.0654, 0.8748], ["Ti", 0.1467, 0.2427, 0.8218], ["O", 0.2015, 0.7817, 0.7643], ["Ti", 0.0904, 0.8851, 0.5991], ["Ti", 0.6132, 0.57, 0.8076], ["O", 0.7474, 0.4303, 0.9193], ["O", 0.851, 0.5532, 0.7285], ["O", 0.2776, 0.5216, 0.5891], ["O", 0.8105, 0.234, 0.9002], ["O", 0.4482, 0.2143, 0.8506], ["O", 0.2591, 0.5138, 0.761], ["O", 0.3791, 0.8562, 0.5125], ["O", 0.1066, 0.2029, 0.875], ["Zr", 0.7057, 0.6497, 0.7111], ["O", 0.7294, 0.1595, 0.6801], ["Ti", 0.3647, 0.3225, 0.7013], ["O", 0.1502, 0.1949, 0.9672], ["Zr", 0.6689, 0.995, 0.561], ["O", 0.057, 0.7147, 0.9385], ["O", 0.6507, 0.1302, 0.6047], ["O", 0.5434, 0.9424, 0.7069], ["O", 0.6354, 0.5203, 0.5905], ["O", 0.3571, 0.0271, 0.547], ["O", 0.3174, 0.0355, 0.9397], ["Ti", 0.7362, 0.0483, 0.7302], ["Ti", 0.5705, 0.247, 0.5961], ["Zr", 0.4037, 0.1319, 0.9013], ["O", 0.8831, 0.3966, 0.8677], ["O", 0.9382, 0.1444, 0.9501], ["O", 0.5348, 0.9182, 0.5587], ["Ti", 0.2429, 0.1147, 0.7398], ["O", 0.0156, 0.7357, 0.6911], ["O", 0.6468, 0.3128, 0.6419], ["O", 0.9944, 0.8789, 0.5506], ["Zr", 0.5576, 0.4645, 0.652], ["O", 0.7249, 0.2278, 0.818], ["O", 0.2673, 0.2294, 0.7124], ["Ti", 0.8439, 0.8694, 0.7782], ["Ti", 0.8916, 0.6288, 0.7783], ["O", 0.4576, 0.8324, 0.6378], ["O", 0.4471, 0.6692, 0.876], ["O", 0.3515, 0.0176, 0.7226], ["O", 0.8465, 0.3577, 0.7678], ["O", 0.723, 0.9359, 0.7587], ["Ti", 0.7357, 0.3546, 0.8762], ["O", 0.3373, 0.3485, 0.5346], ["O", 0.1556, 0.1459, 0.7831], ["O", 0.8811, 0.9753, 0.8168], ["Zr", 0.3867, 0.8861, 0.5746], ["Ti", 0.3982, 0.2576, 0.7997], ["Ti", 0.5751, 0.8685, 0.6641], ["Zr", 0.8974, 0.8233, 0.687], ["O", 0.6453, 0.7173, 0.6035], ["O", 0.7504, 0.8405, 0.83], ["O", 0.7978, 0.9729, 0.6837], ["O", 0.016, 0.5358, 0.9063], ["O", 0.6395, 0.3076, 0.5548], ["O", 0.7707, 0.4682, 0.5226], ["O", 0.8472, 0.5747, 0.9515], ["O", 0.0029, 0.1128, 0.5448], ["Ti", 0.938, 0.3762, 0.8166], ["O", 0.359, 0.6889, 0.8026], ["O", 0.1381, 0.959, 0.8888], ["O", 0.1568, 0.5911, 0.6953], ["O", 0.9294, 0.9023, 0.7385], ["Ti", 0.2749, 0.9405, 0.8971], ["Zr", 0.6872, 0.1386, 0.9173], ["O", 0.3922, 0.7199, 0.5754], ["O", 0.6039, 0.0813, 0.5168], ["Ti", 0.1124, 0.1603, 0.5848], ["O", 0.1166, 0.6714, 0.6141], ["O", 0.762, 0.0017, 0.9323], ["Ti", 0.7932, 0.2656, 0.6448], ["O", 0.3517, 0.8305, 0.8694], ["O", 0.2144, 0.6659, 0.5299], ["O", 0.8176, 0.1188, 0.7629], ["O", 0.4616, 0.5224, 0.5424], ["Ti", 0.1592, 0.2726, 0.921], ["Ti", 0.3349, 0.7715, 0.7558], ["O", 0.7873, 0.1197, 0.5442], ["O", 0.358, 0.3972, 0.9935], ["O", 0.2912, 0.4028, 0.6675], ["O", 0.5535, 0.0562, 0.8085], ["O", 0.4842, 0.5174, 0.7962], ["O", 0.8294, 0.5126, 0.6033], ["Ti", 0.326, 0.1189, 0.5869], ["O", 0.445, 0.1873, 0.5885], ["O", 0.6826, 0.5481, 0.6665], ["O", 0.1073, 0.0139, 0.5998], ["Ti", 0.8726, 0.8494, 0.577], ["O", 0.6026, 0.1171, 0.7338], ["O", 0.6453, 0.9505, 0.6295], ["O", 0.3368, 0.0326, 0.8644], ["Ti", 0.128, 0.5376, 0.7446], ["O", 0.106, 0.7119, 0.8456], ["O", 0.2121, 0.1682, 0.5457], ["O", 0.1724, 0.0411, 0.7029], ["O", 0.2767, 0.835, 0.9382], ["O", 0.8577, 0.1537, 0.6245], ["O", 0.3977, 0.6505, 0.7286], ["Ti", 0.3826, 0.4344, 0.5702], ["O", 0.7164, 0.8013, 0.9028], ["O", 0.9276, 0.2248, 0.8266], ["O", 0.3792, 0.1386, 0.7751], ["Ti", 0.9482, 0.1948, 0.9017], ["Ti", 0.7586, 0.6388, 0.616], ["O", 0.8425, 0.6718, 0.885], ["O", 0.7326, 0.0694, 0.8577], ["O", 0.4478, 0.7024, 0.9503], ["Ti", 0.4431, 0.7585, 0.8312], ["Zr", 0.7995, 0.9325, 0.877], ["O", 0.4811, 0.591, 0.6329], ["O", 0.601, 0.6581, 0.5175], ["O", 0.7685, 0.6358, 0.8085], ["Ti", 0.0847, 0.7692, 0.7975], ["O", 0.4791, 0.3805, 0.6074], ["O", 0.8138, 0.9728, 0.5969], ["Zr", 0.4799, 0.007, 0.7579], ["O", 0.6481, 0.5566, 0.755], ["O", 0.3878, 0.3587, 0.7555], ["Ti", 0.604, 0.225, 0.697], ["Ti", 0.7312, 0.431, 0.5696], ["O", 0.0731, 0.3606, 0.8125], ["Zr", 0.9641, 0.419, 0.6009], ["O", 0.6791, 0.4374, 0.8276]]}, "definitions": "The barrier for holes is the channel's valence edge less the insulator's, and that for electrons is the insulator's conduction edge less the channel's. By our own rule, the glass's valence edge passes over one filled level for every 20 anions, which in oxides usually puts it 0.2 to 0.7 eV under the highest, and with nitrogen can put it further. Its conduction edge passes over up to as many empty levels that are spread over fewer than ten atoms.", "notes_on_the_results": {"caveats": ["The channel has next to no gap in this calculation, and any that the real one has would lower the barrier for electrons."]}, "run_times": ["r²SCAN and HSE06 on the channel's crystal in our DFT code (8 atoms): 59 s on 16 vCPUs (AMD EPYC).", "melt, quench and vibrations of the glass with PET-MAD, 6 runs (102 atoms): 931 to 2,815 s each on 4 vCPUs (AMD EPYC, Intel Xeon).", "r²SCAN relaxation of the glass in our DFT code, 6 runs (102 atoms): 165 to 732 s each on 16 vCPUs (AMD EPYC, Intel Xeon).", "levels of the glass in our DFT code, once with HSE06 and twice with dielectric-dependent PBE0, 6 runs (102 atoms): 257 to 531 s each on 16 vCPUs (AMD EPYC, Intel Xeon).", "melt and quench of the insulator on the channel with PET-MAD, 10 runs (280 atoms): 704 to 1,795 s each on 16 vCPUs (AMD EPYC, Intel Xeon).", "r²SCAN relaxation of the stack in our DFT code, 10 runs (280 atoms): 520 to 1,138 s each on 16 vCPUs (AMD EPYC, Intel Xeon)."]}